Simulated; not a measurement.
{"formula": "Ca3Rh2Ga3", "space_group": "Pnma", "property": "pair of antisites", "of": {"defect": "Ga and Rh on each other's sites", "charge": 0}, "method": {"name": "r²SCAN supercell, relaxed in a fixed cell", "program": "dft", "known_error": "It wasn't checked against measurement; in our tests larger cells changed it by up to 0.52 eV, and may change it by more where the two atoms aren't neighbours or leave their sites."}, "notes": ["Two nearby atoms of unlike elements, from among Ca, Ga and Rh, were exchanged in a supercell of 64 atoms that repeats every 9.9 Å, and all atoms were relaxed in the fixed cell.", "An element's sites are numbered in the order in which the structure lists them."], "values": {"energy_to_exchange_two_nearby_atoms_eV": 1.23}, "structure": {"cell": {"a": 8.059, "b": 14.789, "c": 5.835}, "sites": [["Ca", "4c", 0.1994, 0.25, 0.1187], ["Ca", "8d", 0.0475, 0.1085, 0.6162], ["Rh", "8d", 0.1082, 0.5956, 0.8987], ["Ga", "4c", 0.3555, 0.25, 0.5773], ["Ga", "8d", 0.1801, 0.0404, 0.1283]], "relaxed_in": "r²SCAN", "starting_structure": "a calculated one from the Materials Project"}, "ground_state": {"method": "r²SCAN", "program": "dft", "energy_above_hull_meV_per_atom": 11, "magnetic_order": "none"}, "notes_on_the_results": {"notes": ["The cheapest pair that stays exchanged is Ga1–Rh (2.53 Å), whose exchange takes 1.23 eV.", "The mean distance to the atoms that were nearest to each site goes from 2.53 to 2.57 Å with Rh on Ga1's site (1 Ga and 1 Rh, which end at 2.49 to 2.65 Å) and from 2.49 to 2.57 Å with Ga on Rh's site (1 Rh and 3 Ga).", "A learned potential (PET-OMat) gave DFT its first guesses, and found no other low minimum by pushing the atoms around this pair, leaving aside any in which it goes back. Also relaxed: Ga2–Rh (2.46 Å), 0.41 eV higher; Ga2–Rh (2.48 Å), 0.45 eV higher; Ca1–Ga2 (3.10 Å), 0.53 eV higher; Ca2–Ga2 (3.23 Å), 0.91 eV higher; Ca2–Ga2 (3.33 Å), 0.96 eV higher; Ca2–Ga2 (3.11 Å), 0.99 eV higher. That comparison is only on the relaxation's coarser k-points. Ca1–Ga1 (3.00 Å), Ca2–Rh (3.10 Å), Ca2–Rh (3.06 Å), Ca2–Rh (3.26 Å) and Ca1–Rh (3.21 Å) don't count, since on relaxing one of the two atoms goes back to its own site. Further pairs were relaxed only with that potential, which puts Ca2–Ga2 (3.44 Å), Ca1–Ga1 (2.96 Å), Ca2–Ga2 (3.20 Å) and 4 more higher, though it can misrank them, but can't rule out Ca2–Rh (3.47 Å)."]}, "run_times": {"this_property": ["The learned potential PET-OMat, relaxations of a supercell with an antisite pair (64 atoms, 20 defect positions): 48 s on 16 vCPUs (Intel Xeon).", "r²SCAN relaxation in a fixed cell, 13 runs (64 atoms, 16 k-points): from 1.7 min (4 steps) to 9.1 min (20 steps) on 16 vCPUs, summing to 56 min.", "r²SCAN single point, 26 runs: from 66 s (32 atoms, 216 k-points) to 8.3 min (64 atoms, 108 k-points) on 16 vCPUs (Intel Xeon), summing to 2.6 h.", "r²SCAN single point (32 atoms, 32 k-points): 82 s on 4 vCPUs (Intel Xeon).", "Together these used 57 vCPU-hours.", "Its runs, timed or not, include those on the perfect crystal."]}}